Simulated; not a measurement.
{"formula": "Ba4SbPO", "space_group": "I4mm", "property": "electric field gradients and quadrupole couplings", "method": {"name": "r²SCAN+rVV10", "program": "dft", "known_error": "In our tests on 74 crystals, 83 quadrupole couplings of various elements lay typically 10% from the measured ones, and within 25% four times in five, though small ones can be far off."}, "notes": ["The gradients are for atoms at rest. Vzz is the tensor's principal value of largest size. A coupling is the size of eQVzz/h, for the isotope's tabulated quadrupole moment Q (Stone, IAEA, INDC(NDS)-0833, 2021). A site's number counts its element's sites in the structure's order.", "Spin–orbit coupling is left out, which can move the gradients at and beside Sb. In our tests it moved some heavy elements' by next to nothing, and Bi's in Bi₂Se₃ by over half.", "The remaining notes are on the crystal's structure and ground state.", "Without spin–orbit coupling, a narrow gap in r²SCAN+rVV10 of a compound of Sb, Te, Hg or Tl can be too wide as well as too narrow.", "With spin–orbit coupling a gap in r²SCAN+rVV10 is usually too narrow, so it needn't be nearer the real one than the gap without."], "values": {"sites": {"Ba1": {"Vzz_1e21_V_per_m2": -16.2, "asymmetry": 0.0, "isotope": "137Ba", "quadrupole_coupling_size_MHz": 92.2, "highest_NQR_line_MHz": 46.1}, "Ba2": {"Vzz_1e21_V_per_m2": 3.16, "asymmetry": 0.0, "isotope": "137Ba", "quadrupole_coupling_size_MHz": 18.0, "highest_NQR_line_MHz": 9.02}, "Ba3": {"Vzz_1e21_V_per_m2": -16.6, "asymmetry": 0.44, "isotope": "137Ba", "quadrupole_coupling_size_MHz": 94.8, "highest_NQR_line_MHz": 48.9}, "Sb": {"Vzz_1e21_V_per_m2": -5.85, "asymmetry": 0.0, "Vzz_axis": "along c (towards a neighbouring Ba)", "isotope": "121Sb", "quadrupole_coupling_size_MHz": 76.8, "highest_NQR_line_MHz": 23.0}, "P": {"Vzz_1e21_V_per_m2": -1.71, "asymmetry": 0.0}, "O": {"Vzz_1e21_V_per_m2": 2.32, "asymmetry": 0.0, "isotope": "17O", "quadrupole_coupling_size_MHz": 1.44, "highest_NQR_line_MHz": 0.431}}}, "structure": {"cell": {"a": 5.131, "c": 18.069}, "sites": [["Ba", "2a", 0, 0, 0], ["Ba", "2a", 0, 0, 0.3591], ["Ba", "4b", 0, 0.5, 0.1623], ["Sb", "2a", 0, 0, 0.8057], ["P", "2a", 0, 0, 0.536], ["O", "2a", 0, 0, 0.1414]], "relaxed_in": "r²SCAN+rVV10", "starting_structure": "a calculated one from the Alexandria database"}, "ground_state": {"method": "r²SCAN+rVV10", "program": "dft", "energy_above_hull_meV_per_atom": 2, "magnetic_order": "none"}, "notes_on_the_results": {"notes": ["By Löwdin's projections, Sb's p orbital along the axis of Vzz holds 1.36 electrons, and the two across it 1.34 each on average. These counts move charge from anions to cations, so they compare only between sites with like neighbours, and to about 0.03 electron. In our tests an imbalance of under 0.2 electron followed the gradient poorly."]}, "run_times": {"this_property": ["r²SCAN+rVV10 single point with electric field gradients (7 atoms, 200 k-points): 18 s on 4 vCPUs (AMD EPYC).", "r²SCAN+rVV10 single point (7 atoms, 200 k-points): 21 s on 4 vCPUs (AMD EPYC).", "Together these used 2.6 vCPU-minutes."]}}